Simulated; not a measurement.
{"molecule": "TaBr", "what": "How tantalum monobromide ionises, takes up an electron and breaks into ions, in the gas", "formula": "BrTa", "about": "Each species is calculated as one molecule in vacuum, in its lowest form found. Molecules are chosen to fill series, and some have never been made.", "series": ["The ions of MBr, in the gas", "The ions of TaX, in the gas", "The ions of TaOₙBr, in the gas", "The ions of TaClₙBr, in the gas", "The ions of TaBrₙ, in the gas", "Ions by the loss of Br from MBr, in the gas", "Ions by the loss of X from TaX, in the gas", "Ions by the loss of Br from TaOₙBr, in the gas", "Ions by the loss of Br from TaClₙBr, in the gas", "Ions by the loss of Br from TaBrₙ, in the gas"], "method": {"program": "PySCF 2.15.1, with density fitting. Our own code converges most of its orbitals, by direct minimisation, moves the atoms, and does some of its sums in a faster order.", "structures": "Relaxed in ωB97X-D3(BJ) and def2-TZVP (def2-SVP on C and H past 12 atoms), with core potentials beyond Kr, and with diffuse s and p functions for an anion. Differences of its forces gave the harmonic vibrations. Hirshfeld's charges and spins rest on spherical, spin-restricted Hartree–Fock atoms in their ground configurations, with fractional fillings.", "search": "A neutral's shapes, conformers and spins were searched with the learned potential OrbMol-v2, and then with DFT. Each ion was relaxed in its likely spins, first in def2-SVP, from the neutral's structure, from forms that the potential proposed and, with up to 8 atoms, from stretched and bent ones. It's the lowest form that any start reached, even if its bonds changed. Other isomers weren't searched for, and may lie lower.", "energies": "Differences of single points on those structures, with all electrons and scalar relativity (X2C), in x2c-TZVPPall with diffuse s, p and d functions (on H, x2c-TZVPall with a diffuse s). Each electronic state is the lowest found in ωB97X-D3(BJ), and the other methods start from it. Open shells are unrestricted, and so is a singlet where that was found to lower it. The main method is ωB97M-V, whose VV10 term is added after convergence, and B2GP-PLYP is a double hybrid. Each species has the spin that is lowest in ωB97M-V, unless all three other functionals put another lower. PBE0, and r²SCAN more so, tend to spread a hole or an extra electron too widely, which makes such ions too stable. An anion counts only if it holds its electron, in ωB97M-V and at its own structure, since the energy of one that doesn't depends on the basis.", "CCSD(T)": "On BHandHLYP's determinant of the same state, in x2c-QZVPPall with diffuse s to f functions (on H, x2c-TZVPPall with diffuse s and p). The empty orbitals are cut to the natural ones with fillings over about 10⁻⁴, and MP2 adds the rest. The valence is correlated, with the outer core of groups 1 to 12 and the filled d shell of groups 13 and 14. It isn't extrapolated to a complete basis.", "shared_terms": "Every method's value includes the same spin–orbit shift, from two-component X2C with Boettger's screening, in a split-valence basis, with 30% exact and 70% non-collinear Slater exchange, whose spin part is scaled where a transition metal's spin would otherwise change. In tests that scaling itself lowered a state by up to 0.14 eV (2% of an ionisation energy), and which states had it isn't recorded. The shift can also miss much of a degenerate level's lowering, which matters most in small radicals of heavy metals. Adiabatic values and thresholds are for 0 K, with the same unscaled zero-point energies. Vertical ones have none. An affinity is positive where the anion lies below the neutral.", "neutrals_whose_search_was_refined_in_PBE0-D3(BJ)_in_dft": ["TaBr"]}, "checks_against_measurements": ["On 24 measured vertical ionisation energies of transition metals' compounds (d⁰ and d¹⁰ halides and oxides, metallocenes and two carbonyls), ωB97M-V is off by a mean of 0.22 eV (2.3%), which passes the limit of 5% that was set beforehand, as do its trends. It had no case like this one, so this counts as unchecked.", "On 23 measured adiabatic ionisation energies of transition metals' compounds (small oxides, carbonyls, Cp compounds and three monofluorides), ωB97M-V is off by a mean of 0.22 eV (2.9%), which passes the limit of 5% that was set beforehand, as do its trends. It had no case like this one, so this counts as unchecked.", "On 36 measured adiabatic electron affinities of transition metals' compounds (mostly oxides and carbonyls, with only two halides), ωB97M-V is off by a mean of 0.20 eV (9.8%), which passes the limit of 12% that was set beforehand, as do its trends. It had no case like this one, so this counts as unchecked.", "On 14 measured vertical detachment energies (two thirds of them of metal halides' closed-shell anions), ωB97M-V is off by a mean of 0.13 eV (2.7%), but that is too few to judge. It gave no value for 1 more. Its mean signed error is -2.0%, and its largest is 0.22 eV. Its differences between related molecules are 17% off, and 5 of the 5 that are clearly not zero have the right sign. The other methods' mean errors are PBE0-D3(BJ) 11.1% on 14, r²SCAN-D4 15.0% on 14, B2GP-PLYP-D3(BJ) 5.4% on 14, CCSD(T) 1.2% on 14.", "On 16 measured thresholds of dissociative ionisation (of halomethanes, three hydrides and three carbonyls), ωB97M-V is off by a mean of 0.25 eV (2.1%), which passes the limit of 3% that was set beforehand, as do its trends. It had no case like this one, so this counts as unchecked.", "Vertical affinities and the other thresholds have no check of their own."], "check_of_the_search": "120 of these molecules, of up to 25 atoms, were drawn at random and calculated again from other starts, with twice the search. Of 63 main-group ones, 59 kept their ionisation energies and adiabatic affinity within 0.05 eV (about 0.5% of an ionisation energy), and in 1 a value changed by over 0.2 eV or only one search found the ion. Of 57 with a transition metal, 54 kept their ionisation energies and adiabatic affinity within 0.05 eV (about 0.5% of an ionisation energy), and in none a value changed by over 0.2 eV or only one search found the ion.", "check_in_a_second_code": "Psi4 1.11 repeated ωB97M-V's single points for 56 small molecules drawn at random, from its own first guess and with no search for the electronic state. Of 99 adiabatic ionisation energies and affinities, 88 agree within 0.02 eV (about 0.2% of an ionisation energy, or 1% of an affinity), and 9 differ by over 0.1 eV. In 8 of those Psi4's total energies are the higher, as they would be if it stopped in a higher state. The median difference is 0.3 meV. ", "doubts": ["One determinant may give only part of the spin–orbit lowering of the free Ta, so thresholds that produce it may be too high.", "One determinant may give only part of the spin–orbit lowering of the free Ta⁺, so thresholds that produce it may be too high.", "One determinant may give only part of the spin–orbit lowering of the free Ta⁻, so thresholds that produce it may be too high.", "Some of these results are doubtful; see the notes after them."], "ionisation": {"vertical_ionisation_energy": {"eV": {"ωB97M-V": 7.59, "PBE0-D3(BJ)": 7.23, "r²SCAN-D4": 7.11, "B2GP-PLYP-D3(BJ)": 7.36, "CCSD(T)": 7.51}, "agreement": "They agree on its sign, and span 0.48 eV (6% of ωB97M-V's).", "of_which_eV": {"spin–orbit": 0.34}}, "adiabatic_ionisation_energy": {"eV": {"ωB97M-V": 7.52, "PBE0-D3(BJ)": 7.15, "r²SCAN-D4": 7.05, "B2GP-PLYP-D3(BJ)": 7.3, "CCSD(T)": 7.45}, "agreement": "They agree on its sign, and span 0.47 eV (6% of ωB97M-V's).", "of_which_eV": {"zero-point": 0.0, "spin–orbit": 0.35}}, "the_ion's_relaxation_from_the_neutral's_structure_in_ωB97M-V_eV": -0.08, "the_orbital_that_is_emptied_in_ωB97M-V": {"percent_on": {"Ta 6s": 82, "Ta 5d": 11}, "rms_radius_Å": 1.9, "without_that_electron_it_is_a": "quartet"}}, "attachment": {"vertical_electron_affinity": {"eV": {"ωB97M-V": 1.12, "PBE0-D3(BJ)": 1.25, "r²SCAN-D4": 1.28, "B2GP-PLYP-D3(BJ)": 1.16, "CCSD(T)": 1.15}, "agreement": "They agree on its sign, and span 0.16 eV (14% of ωB97M-V's).", "of_which_eV": {"spin–orbit": -0.05}}, "adiabatic_electron_affinity": {"eV": {"ωB97M-V": 1.28, "PBE0-D3(BJ)": 1.37, "r²SCAN-D4": 1.39, "B2GP-PLYP-D3(BJ)": 1.31, "CCSD(T)": 1.31}, "agreement": "They agree on its sign, and span 0.11 eV (9% of ωB97M-V's).", "of_which_eV": {"zero-point": 0.01, "spin–orbit": -0.06}}, "anion's_vertical_detachment_energy": {"eV": {"ωB97M-V": 1.46, "PBE0-D3(BJ)": 1.56, "r²SCAN-D4": 1.46, "B2GP-PLYP-D3(BJ)": 1.5, "CCSD(T)": 1.47}, "agreement": "They agree on its sign, and span 0.10 eV (7% of ωB97M-V's).", "of_which_eV": {"spin–orbit": -0.07}}, "the_ion's_relaxation_from_the_neutral's_structure_in_ωB97M-V_eV": -0.17, "the_extra_electron's_orbital_in_the_relaxed_anion_in_ωB97M-V": {"percent_on": {"Ta 5d": 92, "Br 4p": 4}, "rms_radius_Å": 1.5, "without_that_electron_it_is_a": "triplet"}}, "breaking": {"a_threshold_is": "The least energy that an electron has to bring, for two parts at rest in their lowest forms. An ion can appear later than that, since no barrier or rate of breaking is calculated, and attachment happens only at the molecule's resonances, which aren't calculated either. A negative threshold means that the step gives out energy. To break a bond into neutrals or an ion pair, an electron usually has to excite the molecule first, which can take several eV more than the energy given. Only the breaks that are listed were calculated, and another, such as one within a ligand or the loss of H2 or HX, may need less.", "breaks": [{"parts": [{"species": "Ta", "name": "tantalum atom", "spins": {"Ta": "quartet", "Ta⁺": "quintet", "Ta⁻": "quintet"}, "in_ωB97M-V_eV": {"adiabatic ionisation energy": 7.71, "adiabatic electron affinity": -0.22}}, {"species": "Br", "name": "bromine atom", "spins": {"Br": "doublet", "Br⁺": "triplet", "Br⁻": "singlet"}, "in_ωB97M-V_eV": {"adiabatic ionisation energy": 11.71, "adiabatic electron affinity": 3.23}}], "thresholds": [{"bond dissociation energy at 0 K": "TaBr → Ta + Br", "eV": {"ωB97M-V": 3.48, "PBE0-D3(BJ)": 3.64, "r²SCAN-D4": 3.76, "B2GP-PLYP-D3(BJ)": 3.59, "CCSD(T)": 3.56}, "agreement": "They agree on its sign, and span 0.28 eV (8% of ωB97M-V's).", "of_which_eV": {"zero-point": -0.02, "spin–orbit": -0.14}}, {"dissociative ionisation": "e⁻ + TaBr → Ta⁺ + Br + 2 e⁻", "eV": {"ωB97M-V": 11.2, "PBE0-D3(BJ)": 11.03, "r²SCAN-D4": 11.01, "B2GP-PLYP-D3(BJ)": 11.2, "CCSD(T)": 11.2}, "agreement": "They agree on its sign, and span 0.19 eV (2% of ωB97M-V's).", "of_which_eV": {"zero-point": -0.02, "spin–orbit": 0.07}, "dissociation_energy_of_TaBr⁺_into_these_in_ωB97M-V_eV": 3.68}, {"dissociative ionisation": "e⁻ + TaBr → Ta + Br⁺ + 2 e⁻", "eV": {"ωB97M-V": 15.19, "PBE0-D3(BJ)": 15.39, "r²SCAN-D4": 15.57, "B2GP-PLYP-D3(BJ)": 15.26, "CCSD(T)": 15.24}, "agreement": "They agree on its sign, and span 0.38 eV (3% of ωB97M-V's).", "of_which_eV": {"zero-point": -0.02, "spin–orbit": -0.19}, "dissociation_energy_of_TaBr⁺_into_these_in_ωB97M-V_eV": 7.68}, {"dissociative attachment": "e⁻ + TaBr → Ta⁻ + Br", "eV": {"ωB97M-V": 3.71, "PBE0-D3(BJ)": 3.5, "r²SCAN-D4": 3.54, "B2GP-PLYP-D3(BJ)": 3.8, "CCSD(T)": 3.59}, "agreement": "They agree on its sign, and span 0.30 eV (8% of ωB97M-V's).", "of_which_eV": {"zero-point": -0.02, "spin–orbit": 0.17}, "dissociation_energy_of_TaBr⁻_into_these_in_ωB97M-V_eV": 4.99}, {"dissociative attachment": "e⁻ + TaBr → Ta + Br⁻", "eV": {"ωB97M-V": 0.25, "PBE0-D3(BJ)": 0.38, "r²SCAN-D4": 0.43, "B2GP-PLYP-D3(BJ)": 0.35, "CCSD(T)": 0.3}, "agreement": "They agree on its sign, and span 0.18 eV (72% of ωB97M-V's).", "of_which_eV": {"zero-point": -0.02, "spin–orbit": 0.01}, "dissociation_energy_of_TaBr⁻_into_these_in_ωB97M-V_eV": 1.53}, {"ion pair": "e⁻ + TaBr → Ta⁺ + Br⁻ + e⁻", "eV": {"ωB97M-V": 7.97, "PBE0-D3(BJ)": 7.77, "r²SCAN-D4": 7.68, "B2GP-PLYP-D3(BJ)": 7.97, "CCSD(T)": 7.94}, "agreement": "They agree on its sign, and span 0.29 eV (4% of ωB97M-V's).", "of_which_eV": {"zero-point": -0.02, "spin–orbit": 0.22}}]}], "notes": ["In ωB97M-V the lowest dissociative ionisation here is e⁻ + TaBr → Ta⁺ + Br + 2 e⁻, at 11.20 eV. It's the lowest in the other methods too.", "In ωB97M-V the lowest dissociative attachment here is e⁻ + TaBr → Ta + Br⁻, at 0.25 eV. It's the lowest in the other methods too."]}, "structures": [{"species": "TaBr", "spin": "triplet", "⟨S²⟩_in_ωB97M-V": 2.06, "spins_relaxed": ["singlet", "triplet", "quintet"], "electronic_energies_of_other_low_spins_over_this_one_eV": {"quintet": {"ωB97M-V": 0.23, "PBE0-D3(BJ)": -0.19, "r²SCAN-D4": -0.28, "B2GP-PLYP-D3(BJ)": 0.1}, "singlet": {"ωB97M-V": 0.32, "PBE0-D3(BJ)": 0.2, "r²SCAN-D4": -0.02, "B2GP-PLYP-D3(BJ)": 0.26, "note": "This is a mixture of spins (⟨S²⟩ is 1.14 in ωB97M-V), so the pure singlet's gap may differ much. It's probably about twice as large."}}, "in_ωB97X-D3(BJ)": {"parts": [{"part": "Ta", "count": 1, "Hirshfeld_charge_e": 0.15, "Hirshfeld_spin": 1.95}, {"part": "Br", "count": 1, "distances_Å": {"Ta–Br": 2.4}, "Hirshfeld_charge_e": -0.15, "Hirshfeld_spin": 0.06}], "zero_point_energy_eV": 0.017, "harmonic_wavenumbers_cm⁻¹": "275", "atoms_Å": "Ta 0.000 0.000 0.000; Br -2.118 0.360 1.069"}}, {"species": "TaBr⁺", "spin": "quartet", "⟨S²⟩_in_ωB97M-V": 3.76, "spins_relaxed": ["doublet", "quartet"], "electronic_energies_of_other_low_spins_over_this_one_eV": {"doublet": {"ωB97M-V": 0.23, "PBE0-D3(BJ)": 0.42, "r²SCAN-D4": 0.32, "B2GP-PLYP-D3(BJ)": 0.31, "note": "This is a mixture of spins (⟨S²⟩ is 1.32 in ωB97M-V), so the pure doublet's gap may differ much."}}, "starts_relaxed": {"by DFT": 8}, "in_ωB97X-D3(BJ)": {"parts": [{"part": "Ta", "count": 1, "Hirshfeld_charge_e": 0.89, "Hirshfeld_spin": 2.98}, {"part": "Br", "count": 1, "distances_Å": {"Ta–Br": 2.316}, "Hirshfeld_charge_e": 0.11, "Hirshfeld_spin": 0.03}], "zero_point_energy_eV": 0.02, "harmonic_wavenumbers_cm⁻¹": "324", "atoms_Å": "Ta 0.000 0.000 0.000; Br -2.023 0.325 1.079"}}, {"species": "TaBr⁻", "spin": "quartet", "⟨S²⟩_in_ωB97M-V": 3.77, "spins_relaxed": ["doublet", "quartet", "sextet"], "starts_relaxed": {"by DFT": 9}, "in_ωB97X-D3(BJ)": {"parts": [{"part": "Ta", "count": 1, "Hirshfeld_charge_e": -0.55, "Hirshfeld_spin": 2.9}, {"part": "Br", "count": 1, "distances_Å": {"Ta–Br": 2.581}, "Hirshfeld_charge_e": -0.45, "Hirshfeld_spin": 0.1}], "zero_point_energy_eV": 0.012, "harmonic_wavenumbers_cm⁻¹": "188", "atoms_Å": "Ta 0.000 0.000 0.000; Br -2.269 0.411 1.159"}}], "notes_on_the_results": {"doubts": ["The spin–orbit shift, which is only rough for a transition metal's ions, is 0.35 eV for the adiabatic ionisation energy (and over 0.1 eV for the vertical ionisation energy and 4 thresholds).", "The methods disagree on the spin of TaBr: the quintet is lower in PBE0-D3(BJ) and r²SCAN-D4, by up to 0.28 eV. The relaxed TaBr is taken as the triplet in every method.", "The methods disagree on the spin of TaBr: the singlet is lower in r²SCAN-D4, by up to 0.02 eV. The relaxed TaBr is taken as the triplet in every method.", "In the reference determinant of B2GP-PLYP-D3(BJ), TaBr is a mixture of spins (⟨S²⟩ is 2.40, against 2.00 for a pure triplet), which makes B2GP-PLYP-D3(BJ) less sure.", "The lowest state of TaBr⁻ at the neutral's structure differs from the neutral's by more than one electron's orbital, so a spectrum's first strong band may be another's.", "In the reference determinant of B2GP-PLYP-D3(BJ), TaBr at the anion's structure is a mixture of spins (⟨S²⟩ is 2.49, against 2.00 for a pure triplet), which makes B2GP-PLYP-D3(BJ) less sure."]}, "run_times": ["ωB97X-D3(BJ) relaxations of a neutral species, with its vibrations, and its single points in four functionals and with spin–orbit coupling, and its ions at that structure, its Hartree–Fock orbitals and its dipole in small fields, in PySCF, 3 runs (1 to 2 atoms): 18 to 859 s each on 4 vCPUs (AMD EPYC).", "CCSD(T) in a quadruple-zeta basis, in PySCF, 9 runs (1 to 2 atoms): 13 to 391 s each on 4 vCPUs (AMD EPYC, Intel Xeon).", "ωB97X-D3(BJ) relaxations of a cation, with its vibrations, and its single points in four functionals and with spin–orbit coupling, in PySCF, 3 runs (1 to 2 atoms): 17 to 340 s each on 4 vCPUs (AMD EPYC).", "ωB97X-D3(BJ) relaxations of an anion, with its vibrations, and its single points in four functionals and with spin–orbit coupling, in PySCF, 3 runs (1 to 2 atoms): 22 to 812 s each on 4 vCPUs (AMD EPYC)."]}